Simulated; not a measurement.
{"formula": "Ag8Se", "space_group": "I4/mmm", "property": "Bader charges", "method": {"name": "r²SCAN, with Bader's analysis of the density", "program": "our DFT code", "known_error": "In our tests on over 100 crystals, our DFT code's and VASP's mean charges of an element differed by 0.01 e in the median, and by about 0.3 e at most, in perchlorates, where our DFT code's match a calculation with all the electrons."}, "notes": ["A Bader charge is not an oxidation state: in a salt it's usually smaller, and in an alloy it also counts how the atoms share the space.", "Our own script averages the atoms' charges, and gives any maximum of the density on a bond between two like atoms of a non-metal or metalloid to those atoms.", "Electrons between the atoms, as in an electride, count as an atom's unless the density has a maximum there."], "values": {"mean_charges_e": {"Ag": 0.07, "Se": -0.57}, "mean_basin_volumes_Å3": {"Ag": 17.4, "Se": 21.3}}, "structure": {"cell": {"a": 8.942, "c": 4.008}, "sites": [["Ag", "8h", 0.3298, 0.3298, 0], ["Ag", "8i", 0.3368, 0, 0], ["Se", "2a", 0, 0, 0]], "relaxed_in": "r²SCAN", "starting_structure": "a calculated one from the Alexandria database"}, "ground_state": {"method": "r²SCAN", "program": "our DFT code", "energy_above_hull_meV_per_atom": 40, "magnetic_order": "none"}, "run_times": {"this_property": ["Our DFT code, r²SCAN single point with Bader charges (9 atoms, 648 k-points): 17 s on 4 vCPUs (AMD EPYC)."]}}